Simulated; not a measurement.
{"formula": "CaIn2F8", "space_group": "C2/m", "property": "doping limits", "method": {"name": "r²SCAN supercells of the charged native defects, at one k-point, corrected for their size, and set against HSE06's band edges", "program": "VASP 6.6.1, with our DFT code for the band edges and the permittivity, and pydefect 0.10.1 for the correction", "known_error": "Where two crystals' limits differed by 0.75 eV or more, the one with the lower value had reached the higher measured carrier density in 26 of 26 p-type pairs, mostly against three oxides, and 36 of 47 n-type ones, and in wide gaps the limits can be too hopeful by 0.7 eV or more."}, "notes": ["The limits are from vacancies of Ca, In and F; interstitial Ca, In and F; the antisites F on Ca, F on In, Ca on F, In on F, In on Ca and Ca on In. Net charges are in brackets, with any spin. With its electrons paired, each is taken at its usual charges, or, if it has none, at growing charges of both signs, up to one that is too great for it, and beyond 4 only as far as its ions' full charges lead. Unpaired electrons are tried where one of those states has a level for them. A listed state needn't be the defect's stable one anywhere in the gap, and at a high charge may include carriers that the host traps beside it. The supercell has 88 atoms, and its images lie 11.5 Å apart. There, at one mean-value k-point, away from Γ, VASP relaxed 105 defect structures with PBEsol, and then, with r²SCAN, each defect's best at each charge that it held. A relaxation stops, often at its first step in the second functional, once it is predicted to gain under 4 meV more in the first or 8 meV in the second, and that gain is counted. One that runs out of steps may have up to 50 meV left. The size correction (after Kumagai and Oba) uses a static permittivity of 5.0 to 10.6 by axis.", "A limit is the Fermi level at which the first of these native defects costs nothing, and says nothing of whether a dopant dissolves or is shallow. The growth may be as rich in F as the element is at 0 K, and isn't limited by the hot gas.", "The remaining notes are on the crystal's structure and ground state.", "The gap of a halide in r²SCAN is typically 25 to 35% too narrow, by our tests."], "caution": "Some of these results are doubtful; see the notes after them.", "values": {"host_band_gap_eV": 6.9, "p_type_limit_above_valence_band_eV": 1.47, "n_type_limit_below_conduction_band_eV": null, "growth_for_these_limits": "the best for each doping", "are_only_lower_bounds": true}, "structure": {"cell": {"a": 8.886, "b": 6.689, "c": 5.512, "beta": 103.21}, "sites": [["Ca", "2a", 0, 0, 0], ["In", "4i", 0.3192, 0, 0.5561], ["F", "4i", 0.1883, 0, 0.811], ["F", "4i", 0.438, 0, 0.2683], ["F", "8j", 0.1433, 0.1921, 0.3206]], "relaxed_in": "r²SCAN", "starting_structure": "a calculated one from the Alexandria database"}, "ground_state": {"method": "r²SCAN", "program": "our DFT code", "energy_above_hull_meV_per_atom": 33, "magnetic_order": "none"}, "notes_on_the_results": {"notes": ["Aligned by the mean electrostatic potential, HSE06's valence-band top lies 1.09 eV below r²SCAN's, and its conduction-band bottom 0.37 eV above r²SCAN's, whose gap is 5.45 eV with the supercell's settings. The chemical potentials are bounded by the crystal's competing phases, calculated in our DFT code with r²SCAN at 0 K. Any lower form of its own formula is ignored. These energies put the crystal 33 meV per atom above its competing phases of other formulas, so it is taken as level with them, which narrows the chemical potentials' range or fixes them.", "p-type limit: 1.47 eV, counted from the valence-band top into the gap. With the Fermi level there, In on Ca (+) costs nothing. This is with chemical potentials, counted from the elements at 0 K, of −12.73 eV for Ca, −11.22 eV for In and 0.00 eV for F, in equilibrium with F₂, solid CaF₂ from the Materials Project and solid InF₃ from the Materials Project.", "In that growth, with the Fermi level at the valence-band top, the formation energies, in the order in which the donors would pin it, are −1.47 eV for In on Ca (+), −1.97 eV for interstitial Ca (2+), −2.20 eV for interstitial In (3+), −2.19 eV for Ca on F (3+), −0.73 eV for interstitial F (+), −0.53 eV for the F vacancy (+), −1.41 eV for In on F (4+), 2.25 eV for In on F (3+, spin 1/2), 2.42 eV for interstitial In (2+, spin 1/2), 3.06 eV for Ca on F (2+, spin 1/2), 1.59 eV for F on In (+, spin 3/2), 5.38 eV for In on F (2+), 6.83 eV for interstitial In (+), 7.73 eV for Ca on F (+) and 11.01 eV for In on F (+, spin 1/2). For a lower form of In on F (4+) there is only a rough estimate from PBEsol, by which it would pin the Fermi level later. In on Ca (+) has 6 F at 2.03 to 2.14 Å, where Ca had 6 F at 2.16 to 2.32 Å.", "n-type limit: not settled, since the whole cell rearranged around In on F (4−), which might pin first. The structures that did settle put it at 0.28 eV or more, counted from the conduction-band bottom into the gap. With the Fermi level at that value, Ca on In (−) costs nothing. This is with chemical potentials, counted from the elements at 0 K, of −5.29 eV for Ca, −0.05 eV for In and −3.72 eV for F, in equilibrium with solid CaF₂ from the Materials Project, solid InF₃ from the Materials Project and solid InF₂ from Alexandria. The limit depends on how stable solid InF₂ really is, for which only a predicted structure was used.", "In that growth, with the Fermi level at the conduction-band bottom, the formation energies, in the order in which the acceptors would pin it, are −0.28 eV for Ca on In (−), −0.15 eV for the F vacancy (−), 0.08 eV for In on Ca (−), 0.12 eV for interstitial F (−), 0.70 eV for the Ca vacancy (2−), 0.98 eV for In on F (2−), 1.82 eV for the In vacancy (3−), 4.96 eV for F on In (3−, spin 1/2), 1.80 eV for In on F (−, spin 1/2), 4.53 eV for the In vacancy (2−, spin 1/2), 5.22 eV for F on Ca (2−, spin 1/2), 4.17 eV for Ca on F (−), 8.41 eV for F on In (2−) and 8.57 eV for F on Ca (−). For the Ca vacancy (−), F on Ca (3−), F on In (4−), F on In (−), a lower form of Ca on F (−) and Ca on F (3−) there is only a rough estimate from PBEsol, by which each would pin the Fermi level later. Ca on In (−) has 7 F at 2.15 to 2.35 Å, where In had 7 F at 2.02 to 2.20 Å.", "HSE06 often falls short in a gap this wide. DD-RSH-CAM, a hybrid whose exact exchange follows the crystal's screening in r²SCAN, puts the band edges 11.1 eV apart, by our DFT code and without spin–orbit coupling. With its edges in place of HSE06's, the same defects would give a p-type limit of 4.51 eV. That can't be trusted across so large a difference, but the limits from HSE06 are probably too hopeful.", "F on Ca (+), F on In (2+) and Ca on F (4+) are left out, since each doesn't hold that charge here, and takes electrons from the valence band or from distant atoms. Whether a defect holds a charge was tested only in PBEsol or r²SCAN, so a state that is left out might be held with the Fermi level between r²SCAN's band edge and HSE06's. One of the runs for each of F on In (2+) and F on In (4−) gave no usable energy, so a cheaper form may have been missed.", "A self-trapped hole in the perfect crystal, which isn't counted here, costs nothing with the Fermi level 1.89 eV above the valence-band top, so by this method it pins the Fermi level there first."]}, "run_times": {"this_property": ["Our DFT code, r²SCAN single point (11 atoms, 60 k-points): 13 s on 4 vCPUs (Intel Xeon).", "Our DFT code, HSE06 single point (11 atoms, 36 k-points): 15 s on 16 vCPUs (AMD EPYC).", "Our DFT code, r²SCAN single point with band energies (11 atoms, 147 k-points, bands at 4 k-points): 11 s on 4 vCPUs (Intel Xeon).", "Our DFT code, r²SCAN DFPT Γ-point phonons, permittivity and Born charges with their ground state (11 atoms, 60 k-points, further k-points of its own for the field's response): 20 s on 16 vCPUs (AMD EPYC).", "pydefect, finite-size charge corrections, 135 runs: 2 to 4 s each on 4 vCPUs, summing to 5.6 min.", "Our DFT code, r²SCAN DFPT permittivity and Born charges with their ground state (11 atoms, 60 k-points, further k-points of its own for the field's response): 11 s on 16 vCPUs (AMD EPYC).", "Our DFT code, RPA@r²SCAN dielectric matrix at one q-point with its ground state (11 atoms, 4 k-points, 665 empty bands, 150 eV screening cutoff): 16 s on 16 vCPUs (Intel Xeon).", "Our DFT code, DD-RSH-CAM single point (11 atoms, 36 k-points): 28 s on 16 vCPUs (Intel Xeon).", "Its runs, timed or not, include those on the perfect crystal, and any on an element, but not those behind its hull of competing phases."]}}